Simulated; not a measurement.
{"formula": "BaPtIn4", "space_group": "Cmcm", "property": "orbital make-up of the electronic states", "method": {"name": "r²SCAN, with Löwdin's projections of the states", "program": "our DFT code", "known_error": "In our tests on 61 crystals, our DFT code and VASP agreed within 0.05 eV on a centre and 1 point on a share nine times in ten, but another choice of orbitals often changes a share by 10 to 60% of itself, and typically moves a centre by 0.1 eV, or by 0.3 for an early metal's d and 0.7 for a metal's p."}, "notes": ["Our DFT code projects the states on free atoms' orbitals, made orthogonal by Löwdin's method, and our own script averages over energy, so counts and shares are approximate.", "A shell's centre is the mean energy of the middle 80% of its filled states, over all its element's atoms, and its marks are the means around their 10% and 90% points. Its count includes its share of the bonds, so a formally empty shell has one too.", "Energies are from the Fermi level, and states are counted down to −12 eV, or −17 for Ba 5p, In 5s and In 5p. A shell may have gaps between its marks, so its centre is a mean and needn't be a level. Weight in a distant band can pull a mark far out, and the centre too.", "Densities of states are of both spins, and are converged to about 5%, except beside narrow peaks and in dips. Those at the Fermi level are averaged over about 0.1 eV, so beside a steep edge they take in its tail.", "The rest of the states lies in shells that aren't named, such as most elements' outer s, or in no orbital, as between the atoms. Most metals' empty p shells aren't projected on, so their neighbours' counts and shares take in part of that weight.", "The empty d shell of Ba is projected on for the shares, and not for the counts.", "The d shell of Ba is wide enough to take in part of the neighbours' states, so its weight at the Fermi level can be too high.", "These states are calculated without spin–orbit coupling, which would split Ba 5p, In 5p and Pt 5d."], "structure": {"cell": {"a": 4.683, "b": 17.734, "c": 7.496}, "sites": [["Ba", "4c", 0, 0.3792, 0.25], ["Pt", "4c", 0, 0.7233, 0.25], ["In", "4a", 0, 0, 0], ["In", "4c", 0, 0.5725, 0.25], ["In", "8f", 0, 0.1882, 0.0513]], "relaxed_in": "r²SCAN", "starting_structure": "a calculated one from the Alexandria database"}, "values": {"filled_shells": {"Ba 5p": {"electrons_per_atom": 5.9, "centre_eV": -13.54, "lower_mark_eV": -13.7, "upper_mark_eV": -12.5}, "Pt 5d": {"electrons_per_atom": 9.1, "centre_eV": -3.33, "lower_mark_eV": -4.7, "upper_mark_eV": -2.0}, "In 5s": {"electrons_per_atom": 1.3, "centre_eV": -5.24, "lower_mark_eV": -8.1, "upper_mark_eV": -1.7}, "In 5p": {"electrons_per_atom": 2.1, "centre_eV": -2.8, "lower_mark_eV": -7.6, "upper_mark_eV": -0.5}}, "states_at_the_fermi_level_per_eV_per_atom": 0.35, "mean_states_per_eV_per_atom_in_ranges_from_the_fermi_level": {"−1.5 to 0 eV": 0.51, "−0.3 to 0 eV": 0.39, "0 to 0.3 eV": 0.34, "0 to 1.5 eV": 0.36}, "shares_at_the_fermi_level_percent": {"In 5p": 56, "Ba 5d": 18, "In 5s": 12, "Pt 5d": 9, "the rest": 5}, "states_at_the_fermi_level_per_eV_per_atom_of_its_element": {"Ba 5d": 0.37, "Pt 5d": 0.18, "In 5s": 0.063, "In 5p": 0.29}}, "ground_state": {"method": "r²SCAN", "program": "our DFT code", "energy_above_hull_meV_per_atom": 18, "magnetic_order": "none"}, "notes_on_the_results": {"notes": ["Within 1.5 eV of the Fermi level the density of states, per eV and atom and averaged over about 0.1 eV, is highest (0.71) at −0.85 eV. It stays above half of that from −2.43 to −0.03 eV, which reaches beyond those 1.5 eV. Within 1.5 eV of the Fermi level it is lowest (0.33) at +0.55 eV."]}, "run_times": {"this_property": ["Our DFT code, r²SCAN single point with density of states, 2 runs (12 atoms, 320 k-points, 2,025-point k-mesh for the density of states): 59 s each on 16 vCPUs (AMD EPYC).", "Of these, the runs added for the analysis of the shells (methods run: r²SCAN) used 16 vCPU-minutes.", "Of these, the runs added for the analysis of the Fermi level (methods run: r²SCAN) used 16 vCPU-minutes.", "A calculation may also rest on runs that weren't added for it."]}}